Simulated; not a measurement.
{"formula": "AgBi4S7", "space_group": "Cm", "property": "relaxed structure and formation energy", "method": {"name": "r²SCAN+rVV10", "program": "dft", "known_error": "On compounds with a large volume per atom in our tests, it missed measured formation enthalpies by 0.06 eV per atom and volumes by 1.7% on average. Its competing phases and elements may have used any of our builds. Put on one zero, their energies agreed within 0.13 meV per atom in nine of ten, but about one magnetic run in fifty ended in another state."}, "notes": ["A learned potential took the relaxation's first steps, and DFT finished it. No distortion of lower symmetry was looked for, except any that an order of spins or orbitals brings, so the crystal may be unstable against one.", "The values with spin–orbit coupling rest on a further run, with no atom moved. All the others leave it out. In our tests on four compounds of Pb, formation energies lay 0.12 eV per atom below measured enthalpies on average without the coupling, and 0.03 below with it.", "The hull is built from a list of measured and predicted phases of these elements, in the same method. Most of those were relaxed by a learned potential and then loosely by DFT, which in a few left the potential's cell as it was.", "In our tests the cohesive energies of 22 transition metals missed by 0.4 eV per atom on average, and a compound carries its elements' errors in proportion.", "Without spin–orbit coupling, which lowers free atoms of Tl, Pb, Bi and Po, the cohesive energy is too high.", "The states at the Fermi level are averaged over about 0.1 eV.", "A label such as Bi1 counts that element's sites, in the structure's order.", "The formation energy is relative to fcc Ag, rhombohedral Bi and orthorhombic S₈.", "Our list of phases has no other structure of this formula, so none was compared."], "structure": {"cell": {"a": 13.027, "b": 3.975, "c": 11.762, "beta": 105.43}, "sites": [["Ag", "2a", 0, 0, 0], ["Bi", "2a", 0.0961, 0, 0.4267], ["Bi", "2a", 0.2437, 0, 0.8641], ["Bi", "2a", 0.4074, 0, 0.5913], ["Bi", "2a", 0.7652, 0, 0.1775], ["S", "2a", 0.06, 0, 0.6441], ["S", "2a", 0.1242, 0, 0.1955], ["S", "2a", 0.3762, 0, 0.075], ["S", "2a", 0.4396, 0, 0.3767], ["S", "2a", 0.6328, 0, 0.96], ["S", "2a", 0.7548, 0, 0.4769], ["S", "2a", 0.8687, 0, 0.8071]], "relaxed_in": "r²SCAN+rVV10", "before_relaxation": {"source": "a calculated one from the Alexandria database", "space_group": "Cm", "cell": {"a": 13.253, "b": 4.023, "c": 11.938, "beta": 105.1}, "sites": [["Ag", "2a", 0, 0, 0], ["Bi", "2a", 0.1008, 0, 0.4266], ["Bi", "2a", 0.2452, 0, 0.8633], ["Bi", "2a", 0.4103, 0, 0.5832], ["Bi", "2a", 0.7627, 0, 0.1728], ["S", "2a", 0.06, 0, 0.6408], ["S", "2a", 0.125, 0, 0.1936], ["S", "2a", 0.374, 0, 0.0721], ["S", "2a", 0.4469, 0, 0.3742], ["S", "2a", 0.6335, 0, 0.9599], ["S", "2a", 0.7588, 0, 0.472], ["S", "2a", 0.869, 0, 0.8088]]}}, "values": {"formation_energy_eV_per_atom": -0.351, "energy_above_hull_meV_per_atom": 46, "cohesive_energy_eV_per_atom": 3.26, "band_gap_eV": 0.0, "states_at_fermi_level_per_eV_per_atom": 0.36, "unenhanced_sommerfeld_coefficient_mJ_per_K2_per_mol_of_atoms": 0.84, "density_g_per_cm3": 6.61, "volume_Å3_per_atom": 24.46, "magnetic_order": "none", "formation_energy_with_spin_orbit_eV_per_atom": -0.246, "band_gap_with_spin_orbit_eV": 0.0, "states_at_fermi_level_with_spin_orbit_per_eV_per_atom": 0.37, "dimensions_of_bonding": 3, "is_polar": true, "nearest_neighbours_Å": {"Ag–S": 2.43, "Bi–S": 2.62}, "neighbours": {"Ag": "6 S (2 at 2.43 to 2.45 and 4 at 2.76 to 2.84 Å, the nearest two 178° apart) [AgS₆ octahedron, uneven bonds, angles 83 to 99°]", "Bi1 and Bi2": "6 S at 2.62 to 3.02 Å [BiS₆ octahedron, uneven bonds, angles 84 to 100°]", "Bi3": "7 S (5 at 2.67 to 2.88 and 2 at 3.37 Å)", "Bi4": "5 S (1 at 2.68, 2 at 2.75 and 2 at 2.90 Å) [2 more S at 3.43 Å]", "S1": "4 Bi (1 at 2.72, 2 at 2.76 and 1 at 3.02 Å)", "S2": "1 Ag at 2.43 Å and 3 Bi (2 at 2.75 and 1 at 2.84 Å)", "S3 and S5": "3 Bi at 2.62 to 2.90 Å and 2 Ag at 2.76 to 2.84 Å", "S4": "3 Bi (1 at 2.67 and 2 at 2.80 Å)", "S6": "4 Bi (2 at 2.81 and 2 at 2.88 Å)", "S7": "1 Ag at 2.45 Å and 4 Bi (2 at 2.76 and 2 at 3.37 Å)"}, "shortest_distances_of_other_pairs_Å": {"Ag–Bi": 3.85, "Ag–Ag": 3.97, "Bi–Bi": 3.97}, "lowest_mixture_of_other_formulas": [{"formula": "AgBi3S5", "space_group": "C2/m", "share_of_atoms": 0.5, "formation_energy_eV_per_atom": -0.4, "structure_is_from": "the Materials Project"}, {"formula": "Bi2S3", "space_group": "Pnma", "share_of_atoms": 0.417, "formation_energy_eV_per_atom": -0.454, "structure_is_from": "the Materials Project"}, {"formula": "AgS2", "space_group": "Pa-3", "share_of_atoms": 0.083, "formation_energy_eV_per_atom": -0.093, "structure_is_by_analogy": true}], "energy_above_that_mixture_meV_per_atom": 46}, "notes_on_the_results": {"notes": ["Through its 6 S, Ag shares edges with 2 Ag and 6 Bi, and corners with 7 Bi. Through its 5 to 7 S, each Bi shares faces with 0 to 2 Bi, edges with 0 to 3 Ag and 4 to 5 Bi, and corners with 1 to 2 Ag and 2 to 6 Bi.", "No lower state came from starting with parallel spins.", "Its Fermi level lies about 0.4 eV below a gap of about 0.9 eV, with 1 hole between them for every 12 atoms."]}, "run_times": {"relaxation_and_ground_state": ["The learned potential PET-MAD, first guess at the structure, which DFT may not use (12 atoms): 13 s on 4 vCPUs (AMD EPYC).", "r²SCAN+rVV10 single point, 3 runs (12 atoms): from 30 s (36 k-points, spin-polarised) to 38 s (120 k-points, light settings) on 4 vCPUs (Intel Xeon), summing to 1.7 min.", "r²SCAN+rVV10 single point (12 atoms, 120 k-points, spin-polarised, light settings): 8 s on 16 vCPUs (AMD EPYC).", "r²SCAN+rVV10 relaxation, 2 runs (12 atoms): 3 s (400 k-points, 2 steps) and 5 s (150 k-points, 9 steps) on one H100 GPU.", "r²SCAN+rVV10 single point with band energies (12 atoms, 160 k-points, bands at 236 k-points): 74 s on 4 vCPUs (AMD EPYC 9R45).", "r²SCAN+rVV10 single point with density of states (12 atoms, 80 k-points, 640-point k-mesh for the density of states): 84 s on 4 vCPUs (Intel Xeon Platinum 8375C).", "r²SCAN+rVV10+SOC single point with density of states (12 atoms, 80 k-points, 640-point k-mesh for the density of states): 2.3 min on 16 vCPUs (Intel Xeon).", "Together these used 58 vCPU-minutes and 9 s of an H100."]}}